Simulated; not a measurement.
{"material": "amorphous Sc₀.₉Al₀.₁O₁.₂₉N₀.₁₄ on 4H-SiC", "family": "amorphous insulators on GaN and silicon carbide", "design": {"channel": "4H-SiC", "host": "Sc", "guest": "Al", "share": 0.1, "nitrogen": 0.1}, "what": "one periodic stack of amorphous Sc₀.₉Al₀.₁O₁.₂₉N₀.₁₄ and 4H-SiC(0001), with two interfaces", "formula": "Al4Sc37C120H24N7O63Si120", "method": "Quenched from the melt with the learned potential PET-MAD, and partly relaxed in r²SCAN with the channel's inner planes held. The barriers use this stack's line-up, HSE06 edges for the channel, and dielectric-dependent PBE0 edges for the vibrating glass. The channel is two mirrored halves, whose backs are capped with hydrogen and face each other across a gap.", "check_against_measurements": {"summary": "Barriers for holes were compared with 18 photoemission values from three groups, mostly of simple oxides on GaN. A change of insulator within one group's values was 0.63 eV off, against 1.03 eV for predicting no change, but among the metal oxides alone it was hardly better than predicting no change. Barriers for electrons failed the same check (1.6 eV off, no better than no change), and oxynitrides, the interface's own dipole and the other properties are unchecked.", "properties": {"barrier for holes": {"bar": "missed, with an error in a change of 0.63 eV, where 0.5 was allowed and predicting no change gives 1.03", "least_change_taken_as_resolved": "0.65 eV"}}, "failed": {"barrier for electrons": "an error in a change of 1.63 eV, against a bar of 0.50 and 1.60 for predicting no change"}}, "known_limit": "Against 12 measured cases on GaN and SiC, ten of this method's conduction edges were within about 0.8 eV, as often high as low. MgO's was about 3 eV too low, and that of an oxide of Al and Ti 1.5 eV too high. So a change in the barrier for electrons between insulators was no better than predicting none.", "caveats": ["By our own rule, a cell is partly crystallised if its cations' strongest Bragg peak is over half a perfect crystal's. Glassy ones have 0.15 to 0.4 of it, and some lie between.", "The hybrid's gaps of these glasses can miss those of real films by about 2 eV either way. Silica's is 9.9 eV against a measured 8.9 (Afanas'ev and Stesmans, 2000), and MgO's barriers on GaN are 2.3 eV for holes and 0.1 for electrons, against a measured 1.2 and 2.8 (Supardan and colleagues, 2019)."], "quench_ps": 13.8, "partly_crystallised": false, "strongest_bragg_peak_of_the_cations": 0.376, "barriers_ev": {"electrons": 0.442, "holes": 1.425}, "r2scan_gap_at_one_k_point_ev": 2.235, "largest_force_left_ev_angstrom": 0.097, "structure_from_learned_potential": {"lattice_angstrom": [[9.228, 5.328, 0.0], [-9.228, 5.328, 0.0], [0.0, 0.0, 43.494]], "sites_fractional": [["Si", 0.9984, 0.502, 0.6311], ["Si", 0.1648, 0.8387, 0.6313], ["Si", 0.9992, 0.0051, 0.6312], ["Si", 0.165, 0.338, 0.6314], ["Si", 0.3321, 0.6706, 0.6305], ["Si", 0.3298, 0.1693, 0.6307], ["Si", 0.4978, 0.5048, 0.6304], ["Si", 0.6638, 0.8382, 0.6305], ["Si", 0.4954, 0.0037, 0.6306], ["Si", 0.6658, 0.3379, 0.6301], ["Si", 0.8328, 0.6713, 0.6294], ["Si", 0.8315, 0.1713, 0.6311], ["C", 0.1646, 0.6704, 0.6171], ["C", 0.33, 0.003, 0.6157], ["C", 0.1648, 0.1707, 0.6161], ["C", 0.3318, 0.5036, 0.6158], ["C", 0.498, 0.8374, 0.6158], ["C", 0.4981, 0.3368, 0.6167], ["C", 0.6659, 0.6709, 0.616], ["C", 0.8321, 0.004, 0.6168], ["C", 0.6646, 0.17, 0.6161], ["C", 0.8329, 0.5042, 0.616], ["C", 0.9986, 0.8375, 0.6161], ["C", 0.9983, 0.3365, 0.616], ["Si", 0.1663, 0.6673, 0.5728], ["Si", 0.3325, 0.0003, 0.5724], ["Si", 0.1662, 0.1673, 0.5726], ["Si", 0.3329, 0.5004, 0.5725], ["Si", 0.4996, 0.834, 0.5724], ["Si", 0.4994, 0.3337, 0.5726], ["Si", 0.6665, 0.6675, 0.5723], ["Si", 0.8332, 0.0009, 0.5727], ["Si", 0.6664, 0.1671, 0.5725], ["Si", 0.8334, 0.5006, 0.5723], ["Si", 0.0, 0.8342, 0.5724], ["Si", 0.9997, 0.3338, 0.5726], ["C", 0.1667, 0.5, 0.5578], ["C", 0.3333, 0.8333, 0.5578], ["C", 0.1667, 1.0, 0.5578], ["C", 0.3333, 0.3333, 0.5578], ["C", 0.5, 0.6667, 0.5578], ["C", 0.5, 0.1667, 0.5578], ["C", 0.6667, 0.5, 0.5578], ["C", 0.8333, 0.8333, 0.5578], ["C", 0.6667, 1.0, 0.5578], ["C", 0.8333, 0.3333, 0.5578], ["C", 0.0, 0.6667, 0.5578], ["C", 0.0, 0.1667, 0.5578], ["Si", 0.1667, 0.5, 0.5143], ["Si", 0.3333, 0.8333, 0.5143], ["Si", 0.1667, 1.0, 0.5143], ["Si", 0.3333, 0.3333, 0.5143], ["Si", 0.5, 0.6667, 0.5143], ["Si", 0.5, 0.1667, 0.5143], ["Si", 0.6667, 0.5, 0.5143], ["Si", 0.8333, 0.8333, 0.5143], ["Si", 0.6667, 1.0, 0.5143], ["Si", 0.8333, 0.3333, 0.5143], ["Si", 0.0, 0.6667, 0.5143], ["Si", 0.0, 0.1667, 0.5143], ["C", 0.1667, 0.6667, 0.4998], ["C", 0.3333, 0.0, 0.4998], ["C", 0.1667, 0.1667, 0.4998], ["C", 0.3333, 0.5, 0.4998], ["C", 0.5, 0.8333, 0.4998], ["C", 0.5, 0.3333, 0.4998], ["C", 0.6667, 0.6667, 0.4998], ["C", 0.8333, 0.0, 0.4998], ["C", 0.6667, 0.1667, 0.4998], ["C", 0.8333, 0.5, 0.4998], ["C", 0.0, 0.8333, 0.4998], ["C", 0.0, 0.3333, 0.4998], ["Si", 0.1667, 0.6667, 0.4564], ["Si", 0.3333, 0.0, 0.4564], ["Si", 0.1667, 0.1667, 0.4564], ["Si", 0.3333, 0.5, 0.4564], ["Si", 0.5, 0.8333, 0.4564], ["Si", 0.5, 0.3333, 0.4564], ["Si", 0.6667, 0.6667, 0.4564], ["Si", 0.8333, 0.0, 0.4564], ["Si", 0.6667, 0.1667, 0.4564], ["Si", 0.8333, 0.5, 0.4564], ["Si", 0.0, 0.8333, 0.4564], ["Si", 0.0, 0.3333, 0.4564], ["C", 1.0, 0.5, 0.4421], ["C", 0.1667, 0.8333, 0.4421], ["C", 0.0, 0.0, 0.4421], ["C", 0.1667, 0.3333, 0.4421], ["C", 0.3333, 0.6667, 0.4421], ["C", 0.3333, 0.1667, 0.4421], ["C", 0.5, 0.5, 0.4421], ["C", 0.6667, 0.8333, 0.4421], ["C", 0.5, 1.0, 0.4421], ["C", 0.6667, 0.3333, 0.4421], ["C", 0.8333, 0.6667, 0.4421], ["C", 0.8333, 0.1667, 0.4421], ["Si", 1.0, 0.5, 0.3985], ["Si", 0.1667, 0.8333, 0.3985], ["Si", 0.0, 0.0, 0.3985], ["Si", 0.1667, 0.3333, 0.3985], ["Si", 0.3333, 0.6667, 0.3985], ["Si", 0.3333, 0.1667, 0.3985], ["Si", 0.5, 0.5, 0.3985], ["Si", 0.6667, 0.8333, 0.3985], ["Si", 0.5, 1.0, 0.3985], ["Si", 0.6667, 0.3333, 0.3985], ["Si", 0.8333, 0.6667, 0.3985], ["Si", 0.8333, 0.1667, 0.3985], ["C", 0.1667, 0.6667, 0.384], ["C", 0.3333, 0.0, 0.384], ["C", 0.1667, 0.1667, 0.384], ["C", 0.3333, 0.5, 0.384], ["C", 0.5, 0.8333, 0.384], ["C", 0.5, 0.3333, 0.384], ["C", 0.6667, 0.6667, 0.384], ["C", 0.8333, 0.0, 0.384], ["C", 0.6667, 0.1667, 0.384], ["C", 0.8333, 0.5, 0.384], ["C", 0.0, 0.8333, 0.384], ["C", 0.0, 0.3333, 0.384], ["H", 0.1667, 0.6667, 0.3594], ["H", 0.3333, 0.0, 0.3594], ["H", 0.1667, 0.1667, 0.3594], ["H", 0.3333, 0.5, 0.3594], ["H", 0.5, 0.8333, 0.3594], ["H", 0.5, 0.3333, 0.3594], ["H", 0.6667, 0.6667, 0.3594], ["H", 0.8333, 0.0, 0.3594], ["H", 0.6667, 0.1667, 0.3594], ["H", 0.8333, 0.5, 0.3594], ["H", 0.0, 0.8333, 0.3594], ["H", 0.0, 0.3333, 0.3594], ["Si", 0.0032, 0.4996, 0.9994], ["Si", 0.1675, 0.8326, 0.9994], ["Si", 0.0018, 0.9998, 0.9993], ["Si", 0.1686, 0.3316, 0.0008], ["Si", 0.3364, 0.6662, 0.0005], ["Si", 0.3363, 0.1661, 0.9979], ["Si", 0.5058, 0.5012, 0.001], ["Si", 0.6709, 0.8302, 0.9998], ["Si", 0.5037, 0.9988, 0.0006], ["Si", 0.67, 0.3337, 0.9997], ["Si", 0.8354, 0.6683, 0.9998], ["Si", 0.8345, 0.1667, 0.9996], ["C", 0.1689, 0.6661, 0.014], ["C", 0.3353, 0.9991, 0.0135], ["C", 0.1696, 0.1658, 0.014], ["C", 0.3364, 0.4994, 0.0144], ["C", 0.5037, 0.8318, 0.0144], ["C", 0.5026, 0.3327, 0.0138], ["C", 0.6706, 0.6666, 0.0152], ["C", 0.8342, 0.9998, 0.0137], ["C", 0.6686, 0.1672, 0.0146], ["C", 0.8367, 0.5013, 0.0136], ["C", 0.0015, 0.8327, 0.0143], ["C", 0.0017, 0.3331, 0.0142], ["Si", 0.1668, 0.6666, 0.0577], ["Si", 0.3334, 1.0, 0.0574], ["Si", 0.1673, 0.1663, 0.0575], ["Si", 0.3338, 0.4999, 0.058], ["Si", 0.5007, 0.8331, 0.0579], ["Si", 0.5002, 0.3328, 0.0576], ["Si", 0.6676, 0.6669, 0.0583], ["Si", 0.8333, 1.0, 0.0575], ["Si", 0.667, 0.1669, 0.0579], ["Si", 0.834, 0.5004, 0.0576], ["Si", 0.0001, 0.8331, 0.0577], ["Si", 0.0001, 0.3332, 0.0578], ["C", 0.1667, 0.5, 0.0722], ["C", 0.3333, 0.8333, 0.0722], ["C", 0.1667, 1.0, 0.0722], ["C", 0.3333, 0.3333, 0.0722], ["C", 0.5, 0.6667, 0.0722], ["C", 0.5, 0.1667, 0.0722], ["C", 0.6667, 0.5, 0.0722], ["C", 0.8333, 0.8333, 0.0722], ["C", 0.6667, 1.0, 0.0722], ["C", 0.8333, 0.3333, 0.0722], ["C", 0.0, 0.6667, 0.0722], ["C", 0.0, 0.1667, 0.0722], ["Si", 0.1667, 0.5, 0.1158], ["Si", 0.3333, 0.8333, 0.1158], ["Si", 0.1667, 1.0, 0.1158], ["Si", 0.3333, 0.3333, 0.1158], ["Si", 0.5, 0.6667, 0.1158], ["Si", 0.5, 0.1667, 0.1158], ["Si", 0.6667, 0.5, 0.1158], ["Si", 0.8333, 0.8333, 0.1158], ["Si", 0.6667, 1.0, 0.1158], ["Si", 0.8333, 0.3333, 0.1158], ["Si", 0.0, 0.6667, 0.1158], ["Si", 0.0, 0.1667, 0.1158], ["C", 0.1667, 0.6667, 0.1303], ["C", 0.3333, 0.0, 0.1303], ["C", 0.1667, 0.1667, 0.1303], ["C", 0.3333, 0.5, 0.1303], ["C", 0.5, 0.8333, 0.1303], ["C", 0.5, 0.3333, 0.1303], ["C", 0.6667, 0.6667, 0.1303], ["C", 0.8333, 0.0, 0.1303], ["C", 0.6667, 0.1667, 0.1303], ["C", 0.8333, 0.5, 0.1303], ["C", 0.0, 0.8333, 0.1303], ["C", 0.0, 0.3333, 0.1303], ["Si", 0.1667, 0.6667, 0.1737], ["Si", 0.3333, 0.0, 0.1737], ["Si", 0.1667, 0.1667, 0.1737], ["Si", 0.3333, 0.5, 0.1737], ["Si", 0.5, 0.8333, 0.1737], ["Si", 0.5, 0.3333, 0.1737], ["Si", 0.6667, 0.6667, 0.1737], ["Si", 0.8333, 0.0, 0.1737], ["Si", 0.6667, 0.1667, 0.1737], ["Si", 0.8333, 0.5, 0.1737], ["Si", 0.0, 0.8333, 0.1737], ["Si", 0.0, 0.3333, 0.1737], ["C", 1.0, 0.5, 0.188], ["C", 0.1667, 0.8333, 0.188], ["C", 0.0, 0.0, 0.188], ["C", 0.1667, 0.3333, 0.188], ["C", 0.3333, 0.6667, 0.188], ["C", 0.3333, 0.1667, 0.188], ["C", 0.5, 0.5, 0.188], ["C", 0.6667, 0.8333, 0.188], ["C", 0.5, 1.0, 0.188], ["C", 0.6667, 0.3333, 0.188], ["C", 0.8333, 0.6667, 0.188], ["C", 0.8333, 0.1667, 0.188], ["Si", 1.0, 0.5, 0.2316], ["Si", 0.1667, 0.8333, 0.2316], ["Si", 0.0, 0.0, 0.2316], ["Si", 0.1667, 0.3333, 0.2316], ["Si", 0.3333, 0.6667, 0.2316], ["Si", 0.3333, 0.1667, 0.2316], ["Si", 0.5, 0.5, 0.2316], ["Si", 0.6667, 0.8333, 0.2316], ["Si", 0.5, 1.0, 0.2316], ["Si", 0.6667, 0.3333, 0.2316], ["Si", 0.8333, 0.6667, 0.2316], ["Si", 0.8333, 0.1667, 0.2316], ["C", 0.1667, 0.6667, 0.2461], ["C", 0.3333, 0.0, 0.2461], ["C", 0.1667, 0.1667, 0.2461], ["C", 0.3333, 0.5, 0.2461], ["C", 0.5, 0.8333, 0.2461], ["C", 0.5, 0.3333, 0.2461], ["C", 0.6667, 0.6667, 0.2461], ["C", 0.8333, 0.0, 0.2461], ["C", 0.6667, 0.1667, 0.2461], ["C", 0.8333, 0.5, 0.2461], ["C", 0.0, 0.8333, 0.2461], ["C", 0.0, 0.3333, 0.2461], ["H", 0.1667, 0.6667, 0.2707], ["H", 0.3333, 0.0, 0.2707], ["H", 0.1667, 0.1667, 0.2707], ["H", 0.3333, 0.5, 0.2707], ["H", 0.5, 0.8333, 0.2707], ["H", 0.5, 0.3333, 0.2707], ["H", 0.6667, 0.6667, 0.2707], ["H", 0.8333, 0.0, 0.2707], ["H", 0.6667, 0.1667, 0.2707], ["H", 0.8333, 0.5, 0.2707], ["H", 0.0, 0.8333, 0.2707], ["H", 0.0, 0.3333, 0.2707], ["O", 0.5764, 0.1285, 0.791], ["Sc", 0.3426, 0.471, 0.9351], ["O", 0.3601, 0.3583, 0.7927], ["O", 0.7945, 0.027, 0.774], ["Sc", 0.518, 0.8334, 0.9351], ["Sc", 0.5109, 0.3609, 0.7445], ["O", 0.0499, 0.8459, 0.8483], ["O", 0.1572, 0.8228, 0.9617], ["Sc", 0.3323, 0.5094, 0.6969], ["Sc", 0.8779, 0.1359, 0.8134], ["O", 0.8577, 0.4916, 0.8422], ["N", 0.4984, 0.1684, 0.7299], ["Sc", 0.1095, 0.851, 0.8059], ["O", 0.2914, 0.807, 0.788], ["Sc", 0.2027, 0.3627, 0.8278], ["O", 0.6708, 0.4807, 0.7834], ["O", 0.207, 0.1862, 0.8448], ["Al", 0.3406, 0.2134, 0.8174], ["Sc", 0.8352, 0.4981, 0.9319], ["O", 0.8226, 0.328, 0.7218], ["O", 0.819, 0.8259, 0.7293], ["O", 0.1413, 0.0054, 0.7242], ["O", 0.4892, 0.1422, 0.9062], ["Sc", 0.0007, 0.8465, 0.6967], ["O", 0.0101, 0.6409, 0.7837], ["O", 0.8495, 0.307, 0.7928], ["Sc", 0.5128, 0.0059, 0.8757], ["O", 0.0039, 0.3273, 0.8435], ["O", 0.3372, 0.6734, 0.6683], ["O", 0.8349, 0.1761, 0.9619], ["N", 0.5228, 0.6604, 0.9084], ["Sc", 0.6622, 0.674, 0.6946], ["O", 0.279, 0.0554, 0.7954], ["Sc", 0.681, 0.307, 0.8216], ["O", 0.3434, 0.1683, 0.961], ["O", 0.0047, 0.0047, 0.669], ["Sc", 0.9971, 0.4845, 0.8123], ["O", 0.1917, 0.5052, 0.9114], ["O", 0.9851, 0.672, 0.7243], ["O", 0.5008, 0.5187, 0.6683], ["Sc", 0.0436, 0.0381, 0.872], ["O", 0.1595, 0.8499, 0.6693], ["Al", 0.6615, 0.6514, 0.9377], ["O", 0.8567, 0.0033, 0.8475], ["Sc", 0.1756, 0.6773, 0.9324], ["O", 0.3506, 0.8111, 0.9064], ["Sc", 0.987, 0.0269, 0.7573], ["Sc", 0.1619, 0.6739, 0.7477], ["Sc", 0.8445, 0.6545, 0.7602], ["O", 0.0665, 0.1957, 0.7905], ["O", 0.0055, 0.5002, 0.961], ["O", 0.6968, 0.539, 0.9094], ["Sc", 0.0212, 0.8704, 0.9318], ["O", 0.3727, 0.3384, 0.9084], ["O", 0.8234, 0.6673, 0.9609], ["Al", 0.8739, 0.2401, 0.8747], ["O", 0.8287, 0.1802, 0.669], ["N", 0.4864, 0.0063, 0.6699], ["Sc", 0.8798, 0.6693, 0.8678], ["O", 0.3217, 0.8519, 0.7265], ["O", 0.3397, 0.6679, 0.9623], ["O", 0.5176, 0.5154, 0.9631], ["O", 0.9881, 0.4944, 0.6691], ["O", 0.5198, 0.9961, 0.963], ["Sc", 0.0071, 0.304, 0.9326], ["Sc", 0.704, 0.826, 0.8705], ["O", 0.6545, 0.8332, 0.6684], ["Sc", 0.4008, 0.0106, 0.7659], ["O", 0.4689, 0.8281, 0.8499], ["O", 0.9823, 0.1842, 0.8965], ["O", 0.1728, 0.0318, 0.9068], ["Sc", 0.7256, 0.1757, 0.7572], ["O", 0.9505, 0.8526, 0.7826], ["Sc", 0.3562, 0.648, 0.88], ["O", 0.6661, 0.8071, 0.9618], ["Al", 0.3446, 0.1667, 0.9205], ["O", 0.9991, 0.9923, 0.9626], ["Sc", 0.9963, 0.3314, 0.6972], ["N", 0.3325, 0.3565, 0.7266], ["O", 0.6754, 0.346, 0.6681], ["Sc", 0.8347, 0.5025, 0.6967], ["N", 0.1651, 0.3434, 0.6707], ["Sc", 0.6502, 0.1726, 0.6936], ["O", 0.195, 0.5119, 0.7954], ["O", 0.5086, 0.319, 0.8381], ["Sc", 0.18, 0.189, 0.6976], ["Sc", 0.3303, 0.0158, 0.6983], ["O", 0.8723, 0.8446, 0.8975], ["O", 0.1674, 0.5035, 0.7282], ["Sc", 0.4833, 0.8419, 0.6951], ["Sc", 0.3865, 0.7043, 0.8105], ["O", 0.6295, 0.9957, 0.7273], ["O", 0.3219, 0.1638, 0.6685], ["N", 0.6891, 0.6486, 0.8502], ["O", 0.6465, 0.9974, 0.9055], ["Sc", 0.6546, 0.8421, 0.7514], ["O", 0.0023, 0.67, 0.9103], ["N", 0.3827, 0.5359, 0.845], ["O", 0.55, 0.7106, 0.7879], ["O", 0.0303, 0.2012, 0.7284], ["Sc", 0.5274, 0.4787, 0.877], ["Sc", 0.6553, 0.1641, 0.9345], ["O", 0.5118, 0.6918, 0.7202], ["O", 0.7078, 0.1695, 0.8526], ["O", 0.6883, 0.5296, 0.723], ["O", 0.8336, 0.6734, 0.6687], ["Sc", 0.1963, 0.3628, 0.7585], ["Sc", 0.5593, 0.5456, 0.8116], ["O", 0.1701, 0.3359, 0.9629], ["O", 0.6818, 0.3357, 0.9618], ["O", 0.8411, 0.3254, 0.9087]]}, "structure_after_r2scan": {"lattice_angstrom": [[9.228, 5.328, 0.0], [-9.228, 5.328, 0.0], [0.0, 0.0, 43.494]], "sites_fractional": [["Si", 0.998, 0.4999, 0.6308], ["Si", 0.1643, 0.8363, 0.631], ["Si", 0.9987, 0.0027, 0.6308], ["Si", 0.1646, 0.3356, 0.631], ["Si", 0.3316, 0.6682, 0.6302], ["Si", 0.3297, 0.167, 0.6304], ["Si", 0.4973, 0.5023, 0.6302], ["Si", 0.6635, 0.8358, 0.6304], ["Si", 0.495, 0.0013, 0.6303], ["Si", 0.6651, 0.3355, 0.6298], ["Si", 0.8321, 0.6688, 0.6292], ["Si", 0.8311, 0.1689, 0.6308], ["C", 0.1643, 0.6684, 0.6169], ["C", 0.3297, 0.0011, 0.6155], ["C", 0.1646, 0.1685, 0.616], ["C", 0.3315, 0.5017, 0.6157], ["C", 0.4978, 0.8352, 0.6157], ["C", 0.4977, 0.3348, 0.6165], ["C", 0.6654, 0.6687, 0.616], ["C", 0.8316, 0.0019, 0.6167], ["C", 0.6644, 0.1681, 0.6159], ["C", 0.8325, 0.5022, 0.6159], ["C", 0.9981, 0.8352, 0.6159], ["C", 0.9978, 0.3344, 0.6159], ["Si", 0.1662, 0.6669, 0.5728], ["Si", 0.3325, 0.9999, 0.5723], ["Si", 0.1661, 0.1669, 0.5726], ["Si", 0.3329, 0.5001, 0.5724], ["Si", 0.4996, 0.8336, 0.5724], ["Si", 0.4993, 0.3333, 0.5726], ["Si", 0.6664, 0.667, 0.5723], ["Si", 0.8331, 0.0005, 0.5727], ["Si", 0.6663, 0.1667, 0.5725], ["Si", 0.8334, 0.5003, 0.5723], ["Si", 0.9999, 0.8338, 0.5724], ["Si", 0.9996, 0.3334, 0.5725], ["C", 0.1667, 0.5, 0.5578], ["C", 0.3333, 0.8333, 0.5578], ["C", 0.1667, 1.0, 0.5578], ["C", 0.3333, 0.3333, 0.5578], ["C", 0.5, 0.6667, 0.5578], ["C", 0.5, 0.1667, 0.5578], ["C", 0.6667, 0.5, 0.5578], ["C", 0.8333, 0.8333, 0.5578], ["C", 0.6667, 1.0, 0.5578], ["C", 0.8333, 0.3333, 0.5578], ["C", 0.0, 0.6667, 0.5578], ["C", 0.0, 0.1667, 0.5578], ["Si", 0.1667, 0.5, 0.5143], ["Si", 0.3333, 0.8333, 0.5143], ["Si", 0.1667, 1.0, 0.5143], ["Si", 0.3333, 0.3333, 0.5143], ["Si", 0.5, 0.6667, 0.5143], ["Si", 0.5, 0.1667, 0.5143], ["Si", 0.6667, 0.5, 0.5143], ["Si", 0.8333, 0.8333, 0.5143], ["Si", 0.6667, 1.0, 0.5143], ["Si", 0.8333, 0.3333, 0.5143], ["Si", 0.0, 0.6667, 0.5143], ["Si", 0.0, 0.1667, 0.5143], ["C", 0.1667, 0.6667, 0.4998], ["C", 0.3333, 0.0, 0.4998], ["C", 0.1667, 0.1667, 0.4998], ["C", 0.3333, 0.5, 0.4998], ["C", 0.5, 0.8333, 0.4998], ["C", 0.5, 0.3333, 0.4998], ["C", 0.6667, 0.6667, 0.4998], ["C", 0.8333, 0.0, 0.4998], ["C", 0.6667, 0.1667, 0.4998], ["C", 0.8333, 0.5, 0.4998], ["C", 0.0, 0.8333, 0.4998], ["C", 0.0, 0.3333, 0.4998], ["Si", 0.1667, 0.6667, 0.4564], ["Si", 0.3333, 0.0, 0.4564], ["Si", 0.1667, 0.1667, 0.4564], ["Si", 0.3333, 0.5, 0.4564], ["Si", 0.5, 0.8333, 0.4564], ["Si", 0.5, 0.3333, 0.4564], ["Si", 0.6667, 0.6667, 0.4564], ["Si", 0.8333, 0.0, 0.4564], ["Si", 0.6667, 0.1667, 0.4564], ["Si", 0.8333, 0.5, 0.4564], ["Si", 0.0, 0.8333, 0.4564], ["Si", 0.0, 0.3333, 0.4564], ["C", 1.0, 0.5, 0.4421], ["C", 0.1667, 0.8333, 0.4421], ["C", 0.0, 0.0, 0.4421], ["C", 0.1667, 0.3333, 0.4421], ["C", 0.3333, 0.6667, 0.4421], ["C", 0.3333, 0.1667, 0.4421], ["C", 0.5, 0.5, 0.4421], ["C", 0.6667, 0.8333, 0.4421], ["C", 0.5, 1.0, 0.4421], ["C", 0.6667, 0.3333, 0.4421], ["C", 0.8333, 0.6667, 0.4421], ["C", 0.8333, 0.1667, 0.4421], ["Si", 1.0, 0.5, 0.3985], ["Si", 0.1667, 0.8333, 0.3985], ["Si", 0.0, 0.0, 0.3985], ["Si", 0.1667, 0.3333, 0.3985], ["Si", 0.3333, 0.6667, 0.3985], ["Si", 0.3333, 0.1667, 0.3985], ["Si", 0.5, 0.5, 0.3985], ["Si", 0.6667, 0.8333, 0.3985], ["Si", 0.5, 1.0, 0.3985], ["Si", 0.6667, 0.3333, 0.3985], ["Si", 0.8333, 0.6667, 0.3985], ["Si", 0.8333, 0.1667, 0.3985], ["C", 0.1667, 0.6667, 0.384], ["C", 0.3333, 0.0, 0.384], ["C", 0.1667, 0.1667, 0.384], ["C", 0.3333, 0.5, 0.384], ["C", 0.5, 0.8333, 0.384], ["C", 0.5, 0.3333, 0.384], ["C", 0.6667, 0.6667, 0.384], ["C", 0.8333, 0.0, 0.384], ["C", 0.6667, 0.1667, 0.384], ["C", 0.8333, 0.5, 0.384], ["C", 0.0, 0.8333, 0.384], ["C", 0.0, 0.3333, 0.384], ["H", 0.1667, 0.6667, 0.3594], ["H", 0.3333, 0.0, 0.3594], ["H", 0.1667, 0.1667, 0.3594], ["H", 0.3333, 0.5, 0.3594], ["H", 0.5, 0.8333, 0.3594], ["H", 0.5, 0.3333, 0.3594], ["H", 0.6667, 0.6667, 0.3594], ["H", 0.8333, 0.0, 0.3594], ["H", 0.6667, 0.1667, 0.3594], ["H", 0.8333, 0.5, 0.3594], ["H", 0.0, 0.8333, 0.3594], ["H", 0.0, 0.3333, 0.3594], ["Si", 0.0026, 0.4977, 0.9993], ["Si", 0.1668, 0.831, 0.9992], ["Si", 0.0013, 0.9983, 0.9991], ["Si", 0.1676, 0.3293, 0.0007], ["Si", 0.3354, 0.6645, 0.0003], ["Si", 0.3354, 0.1642, 0.9979], ["Si", 0.5048, 0.4991, 0.001], ["Si", 0.6702, 0.8281, 0.9997], ["Si", 0.5028, 0.997, 0.0005], ["Si", 0.6686, 0.3315, 0.9997], ["Si", 0.8344, 0.6663, 0.9998], ["Si", 0.8337, 0.1648, 0.9995], ["C", 0.1683, 0.6647, 0.0139], ["C", 0.3347, 0.9975, 0.0133], ["C", 0.1689, 0.1642, 0.0139], ["C", 0.3355, 0.4978, 0.0142], ["C", 0.503, 0.8302, 0.0142], ["C", 0.5017, 0.3309, 0.0137], ["C", 0.6697, 0.6647, 0.0152], ["C", 0.8337, 0.9981, 0.0135], ["C", 0.6678, 0.1654, 0.0144], ["C", 0.8359, 0.4995, 0.0134], ["C", 0.001, 0.8313, 0.0141], ["C", 0.0011, 0.3314, 0.0141], ["Si", 0.1667, 0.6663, 0.0576], ["Si", 0.3333, 0.9996, 0.0573], ["Si", 0.1671, 0.166, 0.0574], ["Si", 0.3336, 0.4995, 0.0579], ["Si", 0.5007, 0.8328, 0.0578], ["Si", 0.5, 0.3325, 0.0575], ["Si", 0.6675, 0.6666, 0.0582], ["Si", 0.8331, 0.9996, 0.0574], ["Si", 0.6668, 0.1665, 0.0578], ["Si", 0.8339, 0.5001, 0.0575], ["Si", 0.0, 0.8329, 0.0576], ["Si", 0.9999, 0.3329, 0.0577], ["C", 0.1667, 0.5, 0.0722], ["C", 0.3333, 0.8333, 0.0722], ["C", 0.1667, 1.0, 0.0722], ["C", 0.3333, 0.3333, 0.0722], ["C", 0.5, 0.6667, 0.0722], ["C", 0.5, 0.1667, 0.0722], ["C", 0.6667, 0.5, 0.0722], ["C", 0.8333, 0.8333, 0.0722], ["C", 0.6667, 1.0, 0.0722], ["C", 0.8333, 0.3333, 0.0722], ["C", 0.0, 0.6667, 0.0722], ["C", 0.0, 0.1667, 0.0722], ["Si", 0.1667, 0.5, 0.1158], ["Si", 0.3333, 0.8333, 0.1158], ["Si", 0.1667, 1.0, 0.1158], ["Si", 0.3333, 0.3333, 0.1158], ["Si", 0.5, 0.6667, 0.1158], ["Si", 0.5, 0.1667, 0.1158], ["Si", 0.6667, 0.5, 0.1158], ["Si", 0.8333, 0.8333, 0.1158], ["Si", 0.6667, 1.0, 0.1158], ["Si", 0.8333, 0.3333, 0.1158], ["Si", 0.0, 0.6667, 0.1158], ["Si", 0.0, 0.1667, 0.1158], ["C", 0.1667, 0.6667, 0.1303], ["C", 0.3333, 0.0, 0.1303], ["C", 0.1667, 0.1667, 0.1303], ["C", 0.3333, 0.5, 0.1303], ["C", 0.5, 0.8333, 0.1303], ["C", 0.5, 0.3333, 0.1303], ["C", 0.6667, 0.6667, 0.1303], ["C", 0.8333, 0.0, 0.1303], ["C", 0.6667, 0.1667, 0.1303], ["C", 0.8333, 0.5, 0.1303], ["C", 0.0, 0.8333, 0.1303], ["C", 0.0, 0.3333, 0.1303], ["Si", 0.1667, 0.6667, 0.1737], ["Si", 0.3333, 0.0, 0.1737], ["Si", 0.1667, 0.1667, 0.1737], ["Si", 0.3333, 0.5, 0.1737], ["Si", 0.5, 0.8333, 0.1737], ["Si", 0.5, 0.3333, 0.1737], ["Si", 0.6667, 0.6667, 0.1737], ["Si", 0.8333, 0.0, 0.1737], ["Si", 0.6667, 0.1667, 0.1737], ["Si", 0.8333, 0.5, 0.1737], ["Si", 0.0, 0.8333, 0.1737], ["Si", 0.0, 0.3333, 0.1737], ["C", 1.0, 0.5, 0.188], ["C", 0.1667, 0.8333, 0.188], ["C", 0.0, 0.0, 0.188], ["C", 0.1667, 0.3333, 0.188], ["C", 0.3333, 0.6667, 0.188], ["C", 0.3333, 0.1667, 0.188], ["C", 0.5, 0.5, 0.188], ["C", 0.6667, 0.8333, 0.188], ["C", 0.5, 1.0, 0.188], ["C", 0.6667, 0.3333, 0.188], ["C", 0.8333, 0.6667, 0.188], ["C", 0.8333, 0.1667, 0.188], ["Si", 1.0, 0.5, 0.2316], ["Si", 0.1667, 0.8333, 0.2316], ["Si", 0.0, 0.0, 0.2316], ["Si", 0.1667, 0.3333, 0.2316], ["Si", 0.3333, 0.6667, 0.2316], ["Si", 0.3333, 0.1667, 0.2316], ["Si", 0.5, 0.5, 0.2316], ["Si", 0.6667, 0.8333, 0.2316], ["Si", 0.5, 1.0, 0.2316], ["Si", 0.6667, 0.3333, 0.2316], ["Si", 0.8333, 0.6667, 0.2316], ["Si", 0.8333, 0.1667, 0.2316], ["C", 0.1667, 0.6667, 0.2461], ["C", 0.3333, 0.0, 0.2461], ["C", 0.1667, 0.1667, 0.2461], ["C", 0.3333, 0.5, 0.2461], ["C", 0.5, 0.8333, 0.2461], ["C", 0.5, 0.3333, 0.2461], ["C", 0.6667, 0.6667, 0.2461], ["C", 0.8333, 0.0, 0.2461], ["C", 0.6667, 0.1667, 0.2461], ["C", 0.8333, 0.5, 0.2461], ["C", 0.0, 0.8333, 0.2461], ["C", 0.0, 0.3333, 0.2461], ["H", 0.1667, 0.6667, 0.2707], ["H", 0.3333, 0.0, 0.2707], ["H", 0.1667, 0.1667, 0.2707], ["H", 0.3333, 0.5, 0.2707], ["H", 0.5, 0.8333, 0.2707], ["H", 0.5, 0.3333, 0.2707], ["H", 0.6667, 0.6667, 0.2707], ["H", 0.8333, 0.0, 0.2707], ["H", 0.6667, 0.1667, 0.2707], ["H", 0.8333, 0.5, 0.2707], ["H", 0.0, 0.8333, 0.2707], ["H", 0.0, 0.3333, 0.2707], ["O", 0.5787, 0.1262, 0.7905], ["Sc", 0.3409, 0.4654, 0.9355], ["O", 0.3589, 0.3505, 0.7925], ["O", 0.794, 0.0216, 0.7736], ["Sc", 0.5168, 0.8294, 0.9355], ["Sc", 0.5095, 0.3557, 0.7445], ["O", 0.0452, 0.8376, 0.8477], ["O", 0.1556, 0.8191, 0.9614], ["Sc", 0.3318, 0.506, 0.6966], ["Sc", 0.8766, 0.129, 0.8133], ["O", 0.8568, 0.4852, 0.8421], ["N", 0.4967, 0.1628, 0.7295], ["Sc", 0.1095, 0.8449, 0.8056], ["O", 0.2935, 0.7996, 0.7875], ["Sc", 0.2003, 0.3552, 0.8278], ["O", 0.671, 0.4756, 0.7832], ["O", 0.2038, 0.1774, 0.8444], ["Al", 0.3391, 0.2062, 0.8174], ["Sc", 0.8343, 0.4948, 0.9324], ["O", 0.8214, 0.3238, 0.7213], ["O", 0.8166, 0.8203, 0.729], ["O", 0.1399, 0.0018, 0.7235], ["O", 0.486, 0.1359, 0.9061], ["Sc", 0.9998, 0.8424, 0.6961], ["O", 0.0105, 0.6353, 0.7834], ["O", 0.8503, 0.3027, 0.7924], ["Sc", 0.5115, 0.999, 0.8761], ["O", 0.0019, 0.3209, 0.8432], ["O", 0.3364, 0.6696, 0.668], ["O", 0.8333, 0.1738, 0.9617], ["N", 0.5218, 0.6548, 0.9083], ["Sc", 0.6608, 0.6692, 0.6944], ["O", 0.2826, 0.0485, 0.7958], ["Sc", 0.6806, 0.3019, 0.8215], ["O", 0.342, 0.1653, 0.9609], ["O", 0.0041, 0.0011, 0.6687], ["Sc", 0.9966, 0.4785, 0.8122], ["O", 0.1907, 0.5005, 0.9113], ["O", 0.9846, 0.6673, 0.7239], ["O", 0.4998, 0.5146, 0.668], ["Sc", 0.0409, 0.0303, 0.8719], ["O", 0.1584, 0.8461, 0.6689], ["Al", 0.66, 0.6468, 0.9379], ["O", 0.8558, 0.993, 0.8464], ["Sc", 0.1748, 0.6733, 0.9323], ["O", 0.351, 0.8062, 0.9059], ["Sc", 0.9857, 0.0223, 0.7566], ["Sc", 0.1612, 0.6689, 0.7471], ["Sc", 0.8451, 0.6492, 0.76], ["O", 0.0646, 0.1887, 0.7901], ["O", 0.0049, 0.4974, 0.9608], ["O", 0.6957, 0.5347, 0.9096], ["Sc", 0.0184, 0.8655, 0.9323], ["O", 0.369, 0.3321, 0.9083], ["O", 0.8227, 0.6644, 0.9608], ["Al", 0.8726, 0.2392, 0.8746], ["O", 0.8279, 0.1772, 0.6687], ["N", 0.486, 0.0025, 0.6697], ["Sc", 0.8779, 0.6627, 0.8681], ["O", 0.3201, 0.8465, 0.7259], ["O", 0.3381, 0.6649, 0.9621], ["O", 0.5165, 0.5114, 0.9631], ["O", 0.9871, 0.491, 0.6688], ["O", 0.5184, 0.9928, 0.9628], ["Sc", 0.0048, 0.2987, 0.9326], ["Sc", 0.7015, 0.8208, 0.8702], ["O", 0.6533, 0.8288, 0.6682], ["Sc", 0.4031, 0.0038, 0.7657], ["O", 0.4769, 0.8222, 0.8505], ["O", 0.9775, 0.1789, 0.8959], ["O", 0.1707, 0.0251, 0.9067], ["Sc", 0.7279, 0.172, 0.757], ["O", 0.9544, 0.8487, 0.7815], ["Sc", 0.3564, 0.6415, 0.8803], ["O", 0.6652, 0.8034, 0.9616], ["Al", 0.3417, 0.1606, 0.9206], ["O", 0.9982, 0.9905, 0.9623], ["Sc", 0.9959, 0.328, 0.6968], ["N", 0.3312, 0.3517, 0.7262], ["O", 0.674, 0.3418, 0.6678], ["Sc", 0.8334, 0.4981, 0.6962], ["N", 0.1643, 0.3398, 0.6703], ["Sc", 0.6495, 0.1693, 0.6933], ["O", 0.1944, 0.5045, 0.7956], ["O", 0.5074, 0.3145, 0.8379], ["Sc", 0.1782, 0.1843, 0.6968], ["Sc", 0.329, 0.012, 0.698], ["O", 0.8705, 0.8377, 0.8971], ["O", 0.1668, 0.4987, 0.7278], ["Sc", 0.4822, 0.8374, 0.6947], ["Sc", 0.3868, 0.6969, 0.8108], ["O", 0.6272, 0.9906, 0.7274], ["O", 0.3213, 0.1602, 0.6682], ["N", 0.6862, 0.6415, 0.8501], ["O", 0.6458, 0.9941, 0.906], ["Sc", 0.6524, 0.8362, 0.7513], ["O", 0.0012, 0.6646, 0.9101], ["N", 0.3806, 0.5285, 0.8448], ["O", 0.5475, 0.7009, 0.7875], ["O", 0.0298, 0.1972, 0.7279], ["Sc", 0.5261, 0.4706, 0.8774], ["Sc", 0.6533, 0.1606, 0.9347], ["O", 0.5102, 0.6873, 0.7199], ["O", 0.7067, 0.1632, 0.8525], ["O", 0.6867, 0.5239, 0.7226], ["O", 0.8323, 0.6697, 0.6684], ["Sc", 0.1948, 0.3575, 0.7584], ["Sc", 0.5575, 0.5368, 0.8116], ["O", 0.1681, 0.3326, 0.9627], ["O", 0.6797, 0.3324, 0.9617], ["O", 0.8396, 0.3226, 0.9085]]}, "definitions": "The barrier for holes is the channel's valence edge less the insulator's, and that for electrons is the insulator's conduction edge less the channel's. By our own rule, the glass's valence edge passes over one filled level for every 20 anions, which in oxides usually puts it 0.2 to 0.7 eV under the highest, and with nitrogen can put it further. Its conduction edge passes over up to as many empty levels that are spread over fewer than ten atoms.", "run_times": ["r²SCAN and HSE06 on the channel's crystal (8 atoms): 8 s on 16 vCPUs (Intel Xeon).", "melt, quench and vibrations of the glass with PET-MAD, 6 runs (107 atoms): 1,516 to 3,002 s each on 4 vCPUs (AMD EPYC, Intel Xeon).", "r²SCAN relaxation of the glass in the DFT code, 6 runs (107 atoms): 101 to 577 s each on 16 vCPUs (AMD EPYC, Intel Xeon).", "levels of the glass in the DFT code, once with HSE06 and twice with dielectric-dependent PBE0, 6 runs (107 atoms): 241 to 368 s each on 16 vCPUs (AMD EPYC).", "melt and quench of the insulator on the channel with PET-MAD, 10 runs (279 atoms): 813 to 1,765 s each on 16 vCPUs (AMD EPYC, Intel Xeon).", "r²SCAN relaxation of the stack in the DFT code, 10 runs (375 atoms): 163 to 303 s each on 16 vCPUs (AMD EPYC, Intel Xeon)."]}